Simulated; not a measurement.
{"formula": "BaTiSi3O9", "space_group": "P-6c2", "property": "relaxed structure and ground state", "method": {"name": "revPBE+D3", "program": "dft", "in_general": "The crystal is relaxed with density functional theory in a plane-wave PAW code, using revPBE+D3, with spin. That is revPBE, a GGA functional, with the D3(BJ) correction for dispersion forces. DFT starts from a learned potential's guess (PET-MAD or PET-OMat) where that lies near the starting structure, and from the starting structure too where the guess goes far. A few collinear magnetic orders are tried wherever a moment survives, and the relaxation keeps the starting symmetry unless such an order lowers it. All this is at 0 K, for perfectly ordered crystals, without zero-point energy, spin–orbit coupling or a Hubbard U."}, "structure": {"cell": {"a": 6.671, "c": 9.847}, "sites": [["Ba", "2a", 0, 0, 0], ["Ti", "2c", "1/3", "2/3", 0], ["Si", "6k", 0.4472, 0.0443, 0.25], ["O", "6k", 0.4096, 0.2724, 0.25], ["O", "12l", 0.0965, 0.4189, 0.1125]], "relaxed_in": "revPBE+D3", "starting_structure": "a measured one from the Crystallography Open Database", "before_relaxation": {"space_group": "P-6c2", "cell": {"a": 6.641, "c": 9.759}, "sites": [["Ba", "2a", 0, 0, 0], ["Ti", "2c", "1/3", "2/3", 0], ["Si", "6k", 0.4484, 0.0439, 0.25], ["O", "6k", 0.4132, 0.2726, 0.25], ["O", "12l", 0.0969, 0.4213, 0.1128]]}}, "values": {"volume_Å3_per_atom": 13.55, "density_g_per_cm3": 3.62, "formation_energy_eV_per_atom": -2.877, "band_gap_eV": 3.24, "least_direct_gap_eV": 3.27, "magnetic_order": "none"}, "measured": ["Measured at an unlisted temperature: a = 6.641 Å and c = 9.759 Å (Fischer, Zeitschrift für Kristallographie 129, 222, 1969; COD 9008168). The relaxed volume is 1.8% larger. In the measured cell, the relaxed fractional coordinates put every atom within 0.03 Å of its measured place."], "notes_on_the_results": {"notes": ["Relaxed BaTiSi₃O₉: space group P-6c2, 28 atoms in the primitive cell, 13.55 Å³ per atom, 3.62 g/cm³", "Neighbours: Ba has 12 O (6 at 2.77 and 6 at 3.44 Å). Ti has 6 O at 1.96 Å [TiO₆ octahedron]. Si has 4 O (2 at 1.62, 1 at 1.65 and 1 at 1.66 Å) [SiO₄ tetrahedron, angles 105 to 113°]. O1 has 2 Si at 1.65 and 1.66 Å (131° apart) and 2 Ba at 3.44 Å. O2 has 1 Si at 1.62 Å, 1 Ti at 1.96 Å (Si–O–Ti 136°) and 1 Ba at 2.77 Å. The shortest Si–Si distance is 3.02 Å, Ti–Si 3.33 Å, Ba–Si 3.76 Å and Ba–Ti 3.85 Å.", "Formation energy: −2.877 eV per atom, from bcc Ba (space group Im-3m), ω-Ti (space group P6/mmm; revPBE+D3 puts this form 19 meV per atom lower than hcp Ti), Si (space group Fd-3m) and O₂ molecules.", "Magnetism: no moments survive from a start with parallel spins.", "Band gap (revPBE+D3): 3.24 eV, indirect, from K to Γ. The least direct gap is 3.27 eV, at M."]}, "run_times": {"this_calculation": ["revPBE+D3 single point, 2 runs (28 atoms): 17 s (48 k-points, spin-polarised) and 20 s (144 k-points) on 4 vCPUs (AMD EPYC).", "revPBE+D3 relaxation (28 atoms, 48 k-points, 6 steps): 17 s on 4 vCPUs (AMD EPYC).", "revPBE+D3 single point with band energies (28 atoms, 48 k-points, bands at 34 k-points): 8 s on 16 vCPUs (AMD EPYC).", "revPBE+D3 single point with band energies (28 atoms, 48 k-points, bands at 12 k-points): 13 s on 4 vCPUs (AMD EPYC).", "s-dftd3, D3 dispersion energies at several volumes (28 atoms): 1 s on 4 vCPUs (AMD EPYC).", "Together these used 6.7 vCPU-minutes."]}}